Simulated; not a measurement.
{"title": "Sc dissolved in NiSi", "series": ["Guests in NiSi, on the Ni site", "Guests in NiSi, on the Si site", "Sc in silicides, on a metal's site", "Sc in silicides, on a non-metal's site"], "method": "Plane-wave PAW DFT in our DFT code, in a neutral periodic cell of the ideal crystal, of fixed size, at 0 K, with no zero-point energy or spin–orbit coupling. The learned potential PET-MAD-S 1.6 proposed starting structures, and gives none of the values. r²SCAN relaxed them with quicker settings: a 2×2×2 k-mesh, a smearing of 0.2 eV, coarser grids, larger cores for a host's late metals, and plane waves that fade out around 390 eV. r²SCAN's energies are single points at those structures, on a 6×6×6 mesh (interpolated from a coarser one) with that cutoff at 510 eV and a search for lower electronic and magnetic states, and are extrapolated from a smearing of 0.1 eV to none. PBEsol, RPBE and optB86b-vdW gave single points on the coarse mesh, with spin only where r²SCAN has moments and with those structures stretched to each one's own lattice, and take r²SCAN's correction for the mesh.", "definitions": "A solution energy is that of putting one guest atom in the crystal, and is positive where that costs energy. The guest comes from hexagonal close-packed Sc. A removed host atom goes to a reservoir at either of two limits. Each is where the host meets that pure element (face-centred cubic Ni; diamond-cubic Si) or, if that comes first, where the other element's vacancies cost nothing. Each method has its own limits, which are named as in r²SCAN. These are outer bounds, which ignore antisites, the host's other compounds and any that the guest would form. A relaxation volume is by how much the defect would swell the crystal at a fixed shape (which the bulk modulus also assumes), from the cell's pressure. The strain energy is roughly what that swelling would take off the solution energy, and hasn't been taken off. A route's highest saddle includes the making of any vacancy, and so is its activation energy in equilibrium, along its easiest direction. Routes and sites that aren't listed aren't compared, and may be lower.", "known_errors": "These solution energies haven't been checked against measurements. In compounds, activation energies were on average 51% off the measured ones, and 9 of 10 were too high. That misses our mark for the values. In tests, a final mesh 1.6 times as dense moved 9 solution energies by 0.03 eV on average (0.9% of their size, and 0.06 eV at most). Cells of twice the size moved 15 solution energies by 0.05 eV on average (1.4% of their size, and 0.19 eV at most). VASP in our DFT code's place moved 9 solution energies by 0.01 eV on average (0.3% of their size, and 0.03 eV at most).", "doubts": ["Some of these results are doubtful; see the notes after them."], "host": {"name": "NiSi", "structure": "MnP type", "space_group": "Pnma (62)", "r²SCAN lattice constants, Å": [5.113, 3.343, 5.57], "r²SCAN bulk modulus, GPa": 182, "supercell": "96 sites, at least 11.14 Å from their images", "formation energy, eV per atom": {"r²SCAN": -0.47, "PBEsol": -0.59, "RPBE": -0.46, "optB86b-vdW": -0.49}, "r²SCAN mean Bader charges, e": {"Ni": -0.53, "Si": 0.53}, "r²SCAN chemical potentials, in eV from the pure elements'": {"Ni-rich": {"Ni": 0.0, "Si": -0.95}, "Si-rich": {"Ni": -0.95, "Si": 0.0}}}, "sites": {"on the Ni site": {"solution energy, eV": {"against pure Ni": {"r²SCAN": 2.16, "PBEsol": 2.16, "RPBE": 1.9, "optB86b-vdW": 1.88}, "Ni-rich": {"r²SCAN": 2.16, "PBEsol": 2.16, "RPBE": 1.9, "optB86b-vdW": 1.88}, "Si-rich": {"r²SCAN": 1.21, "PBEsol": 0.98, "RPBE": 0.97, "optB86b-vdW": 0.9}}, "agreement": "r²SCAN, PBEsol, RPBE and optB86b-vdW put its value against pure Ni from 1.88 to 2.16 eV, a spread of 13% of r²SCAN's value.", "in r²SCAN": {"guest's nearest atoms' distances, Å": {"Si": [2.5, 2.54, 2.54, 2.58, 2.58, 2.63, 3.18], "Ni": [2.59, 2.63, 2.63, 2.83, 3.24, 3.24]}, "guest's Bader charge, e": 1.4, "guest's Bader volume, Å³": 9.4, "guest's moment, μB": 0.0, "relaxation volume, Å³": 13.7, "those distances in the perfect crystal, Å": {"Si": [2.26, 2.31, 2.31, 2.36, 2.39, 2.39], "Ni": [2.65, 2.65, 2.69, 2.69]}, "guest's distance from the site, Å": 0.28, "largest move of a host atom, Å": 0.3, "strain energy of the fixed cell, eV": 0.09, "atoms around the guest (x y z from it, Å)": "Si 2.01 0.00 1.49; Si -1.66 -1.88 0.40; Si -1.65 1.89 0.40; Si 1.10 1.66 -1.64; Si 1.10 -1.66 -1.64; Ni -2.44 0.00 -0.89; Ni 0.19 1.76 1.94; Ni 0.18 -1.77 1.94; Si -0.74 0.00 -2.53; Ni 2.70 0.00 -0.86; Si -0.73 0.00 3.10; Ni 0.12 3.23 -0.28; Ni 0.12 -3.23 -0.28"}}, "on the Si site": {"solution energy, eV": {"against pure Si": {"r²SCAN": 0.09, "PBEsol": 0.36, "RPBE": 0.14, "optB86b-vdW": 0.05}, "Ni-rich": {"r²SCAN": -0.85, "PBEsol": -0.82, "RPBE": -0.79, "optB86b-vdW": -0.94}, "Si-rich": {"r²SCAN": 0.09, "PBEsol": 0.36, "RPBE": 0.14, "optB86b-vdW": 0.05}}, "agreement": "r²SCAN, PBEsol, RPBE and optB86b-vdW put its value against pure Si from 0.05 to 0.36 eV, a spread of 344% of r²SCAN's value.", "in r²SCAN": {"guest's nearest atoms' distances, Å": {"Ni": [2.42, 2.42, 2.54, 2.54, 2.56, 2.63, 3.12], "Si": [2.78, 2.78, 2.93, 2.99, 3.09, 3.09]}, "guest's Bader charge, e": 1.54, "guest's Bader volume, Å³": 9.6, "guest's moment, μB": 0.0, "relaxation volume, Å³": 7.4, "those distances in the perfect crystal, Å": {"Ni": [2.26, 2.31, 2.31, 2.36, 2.39, 2.39], "Si": [2.65, 2.65]}, "guest's distance from the site, Å": 0.3, "largest move of a host atom, Å": 0.3, "strain energy of the fixed cell, eV": 0.03, "atoms around the guest (x y z from it, Å)": "Ni 0.99 -1.95 -1.04; Ni 0.98 1.95 -1.04; Ni -1.76 1.81 -0.29; Ni -1.76 -1.81 -0.29; Ni -1.80 0.00 1.82; Ni 0.82 0.00 2.50; Si 1.77 1.74 1.26; Si 1.76 -1.74 1.26; Si 2.48 0.00 -1.56; Si -2.60 0.00 -1.47; Si -0.78 -1.71 -2.45; Si -0.78 1.71 -2.45; Ni 0.79 0.00 -3.02; Si -0.09 -3.34 0.35; Si -0.09 3.34 0.35"}}}, "compared": {"Ni-rich": {"lowest of these sites": {"r²SCAN": "Si site", "PBEsol": "Si site", "RPBE": "Si site", "optB86b-vdW": "Si site"}, "each route's highest saddle over the guest on its lowest site, eV": {"by Ni vacancies": {"r²SCAN": 6.48, "PBEsol": 6.52, "RPBE": 5.88, "optB86b-vdW": 6.19}}}, "Si-rich": {"lowest of these sites": {"r²SCAN": "Si site", "PBEsol": "Si site", "RPBE": "Si site", "optB86b-vdW": "Si site"}, "each route's highest saddle over the guest on its lowest site, eV": {"by Ni vacancies": {"r²SCAN": 3.64, "PBEsol": 2.98, "RPBE": 3.1, "optB86b-vdW": 3.25}}}}, "notes_on_the_results": {"doubts": ["The route by Ni vacancies has doubts, which its own record lists."]}, "run_times": ["r²SCAN relaxation of the perfect supercell, in our DFT code (96 atoms): 26 s on 16 vCPUs (AMD EPYC).", "r²SCAN single points at the full cutoff, on the fine mesh with a search for lower electronic states, and on the coarse mesh, in our DFT code (96 atoms): 934 s on 16 vCPUs (AMD EPYC).", "single points in PBEsol, RPBE, optB86b-vdW, in our DFT code (96 atoms): 66 s on 8 vCPUs (AMD EPYC).", "relaxations of a reference crystal or molecule in each functional, in our DFT code, 8 runs (1 to 8 atoms): 6 to 66 s each on 8 vCPUs (AMD EPYC).", "a search for single sites' forms with the learned potential PET-MAD-S 1.6, which only proposes structures, 2 runs (96 atoms): 94 to 126 s each on 4 vCPUs (AMD EPYC).", "r²SCAN relaxations of one site, in our DFT code, 2 runs (96 atoms): 30 to 35 s each on 8 vCPUs (AMD EPYC).", "r²SCAN single points at the full cutoff, on the fine mesh with a search for lower electronic states, and on the coarse mesh, in our DFT code, 2 runs (96 atoms): 35 to 42 s each on one H100.", "single points in PBEsol, RPBE, optB86b-vdW, in our DFT code, 2 runs (96 atoms): 15 s each on one H100."]}